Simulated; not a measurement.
{"formula": "Rh2CuInB", "space_group": "P4/mmm", "property": "electric field gradients and quadrupole couplings", "method": {"name": "r²SCAN", "program": "dft", "known_error": "In our tests on 74 crystals, 83 quadrupole couplings of various elements lay typically 10% from the measured ones, and within 25% four times in five, though small ones can be far off."}, "notes": ["The gradients are for atoms at rest. Vzz is the tensor's principal value of largest size. A coupling is the size of eQVzz/h, for the isotope's tabulated quadrupole moment Q (Stone, IAEA, INDC(NDS)-0833, 2021).", "Spin–orbit coupling is left out, which can move the gradients at and beside In. In our tests it moved some heavy elements' by next to nothing, and Bi's in Bi₂Se₃ by over half."], "caution": "Some of these results are doubtful; see the notes after them.", "structure": {"cell": {"a": 4.102, "c": 4.009}, "sites": [["Rh", "2e", 0, 0.5, 0.5], ["Cu", "1a", 0, 0, 0], ["In", "1c", 0.5, 0.5, 0], ["B", "1b", 0, 0, 0.5]], "relaxed_in": "r²SCAN", "starting_structure": "a calculated one from the Alexandria database"}, "values": {"sites": {"Rh": {"Vzz_1e21_V_per_m2": 3.71, "asymmetry": 0.97}, "Cu": {"Vzz_1e21_V_per_m2": -1.81, "asymmetry": 0.0, "Vzz_axis": "along c (towards a neighbouring B)", "isotope": "63Cu", "quadrupole_coupling_size_MHz": 9.61, "highest_NQR_line_MHz": 4.81}, "In": {"Vzz_1e21_V_per_m2": -8.06, "asymmetry": 0.0, "isotope": "115In", "quadrupole_coupling_size_MHz": 150, "highest_NQR_line_MHz": 25.1}, "B": {"Vzz_1e21_V_per_m2": 0.73, "asymmetry": 0.0, "isotope": "11B", "quadrupole_coupling_size_MHz": 0.72, "highest_NQR_line_MHz": 0.36}}}, "ground_state": {"method": "r²SCAN", "program": "dft", "energy_above_hull_meV_per_atom": 59, "magnetic_order": "none"}, "notes_on_the_results": {"notes": ["By Löwdin's projections, Cu's d orbitals hold 9.68 electrons, and dxy + dx²−y² − (dxz + dyz)/2 − dz² is +0.15, with z along the axis of Vzz. These counts move charge from anions to cations, so they compare only between sites with like neighbours, and to about 0.03 electron. A positive imbalance makes Vzz more positive, but uneven p orbitals, which aren't counted, often outweigh it.", "At Rh, In and B, a coarser mesh of k-points may change the gradient by up to a quarter, or by 0.04 × 10²¹ V/m² where it is small.", "Where the asymmetry is near 1, Vzz's sign and axis say little."]}, "run_times": {"this_property": ["r²SCAN single point with electric field gradients, 2 runs (5 atoms): 16 s (2,662 k-points) and 27 s (5,488 k-points) on 4 vCPUs (AMD EPYC).", "r²SCAN single point (5 atoms, 1,296 k-points): 12 s on 4 vCPUs (AMD EPYC).", "Together these used 3.7 vCPU-minutes."]}}